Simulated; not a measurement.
{"formula": "KAuSe", "space_group": "Cmcm", "property": "relaxed structure and formation energy", "method": {"name": "r²SCAN+rVV10", "program": "our DFT code", "known_error": "On compounds with a large volume per atom in our tests, it missed measured formation enthalpies by 0.06 eV per atom and volumes by 1.7% on average. Its competing phases and elements may have used one too. Put on one zero, their energies agreed within 0.13 meV per atom in nine of ten, but about one magnetic run in fifty ended in another state."}, "notes": ["A learned potential took the relaxation's first steps, and DFT finished it. No distortion of lower symmetry was looked for, except any that an order of spins or orbitals brings, so the crystal may be unstable against one.", "The values with spin–orbit coupling rest on a further run, with no atom moved. All the others leave it out. In our tests on six compounds, our DFT code and VASP differed by 0.01 eV per atom on average in the coupling's effect on the formation energy.", "The hull is built from a list of measured and predicted phases of these elements, in the same method. Most of those were relaxed by a learned potential and then loosely by DFT, which in a few left the potential's cell as it was.", "In our tests the cohesive energies of 22 transition metals missed by 0.4 eV per atom on average, and a compound carries its elements' errors in proportion.", "The formation energy is relative to bcc K, fcc Au and trigonal Se.", "The gap in r²SCAN+rVV10 is typically 20 to 30% too narrow, by our tests.", "With spin–orbit coupling a gap in r²SCAN+rVV10 is usually too narrow, so it needn't be nearer the real one than the gap without."], "structure": {"cell": {"a": 6.413, "b": 8.099, "c": 6.593}, "sites": [["K", "4c", 0, 0.3641, 0.25], ["Au", "4a", 0, 0, 0], ["Se", "4c", 0, 0.7785, 0.25]], "relaxed_in": "r²SCAN+rVV10", "before_relaxation": {"source": "a measured one from the Crystallography Open Database", "space_group": "Cmcm", "cell": {"a": 6.494, "b": 8.107, "c": 6.672}, "sites": [["K", "4c", 0, 0.3655, 0.25], ["Au", "4a", 0, 0, 0], ["Se", "4c", 0, 0.7847, 0.25]]}}, "values": {"formation_energy_eV_per_atom": -0.804, "energy_above_hull_meV_per_atom": 0, "cohesive_energy_eV_per_atom": 3.28, "band_gap_eV": 2.19, "gap_is_direct": false, "least_direct_gap_eV": 2.5, "density_g_per_cm3": 6.11, "volume_Å3_per_atom": 28.53, "magnetic_order": "none", "formation_energy_with_spin_orbit_eV_per_atom": -0.788, "band_gap_with_spin_orbit_eV": 2.07, "least_direct_gap_with_spin_orbit_eV": 2.37, "dimensions_of_bonding": 3, "is_polar": false, "nearest_neighbours_Å": {"Au–Se": 2.44, "K–Se": 3.28}, "neighbours": {"K": "5 Se (2 at 3.28, 1 at 3.36 and 2 at 3.49 Å) and 2 Au at 3.38 Å", "Au": "2 Se at 2.44 Å (180° apart)", "Se": "2 Au at 2.44 Å (85° apart) and 5 K (2 at 3.28, 1 at 3.36 and 2 at 3.49 Å) [distorted SeAu₂K₅ pentagonal bipyramid]"}, "shortest_distances_of_other_pairs_Å": {"Au–Au": 3.3, "K–K": 3.96}, "lowest_mixture_of_other_formulas": [{"formula": "K4Au6Se5", "space_group": "P-62c", "share_of_atoms": 0.714, "formation_energy_eV_per_atom": -0.655, "structure_is_by_analogy": true}, {"formula": "K3AuSe2", "space_group": "R-3c", "share_of_atoms": 0.286, "formation_energy_eV_per_atom": -1.095, "structure_is_from": "the Materials Project"}], "energy_above_that_mixture_meV_per_atom": -23}, "measured": ["Measured at an unlisted temperature: a = 6.494 Å, b = 8.107 Å and c = 6.672 Å (Klepp and Bronger, Journal of the Less Common Metals, 1987; COD 1510205). The relaxed volume is 2.5% smaller. In the measured cell, the relaxed fractional coordinates put every atom within 0.05 Å of its measured place.", "The measured quadrupole splitting of its Au atoms is 6.21 mm/s, at 4.2 K, by Mössbauer spectroscopy (quoted by Schwerdtfeger et al., The Journal of Chemical Physics, 2005).", "Measured: volume 29.27 Å³/atom (diffraction)."], "notes_on_the_results": {"notes": ["Learned potentials relaxed some other structures of this formula and put them higher, and DFT didn't calculate them. The nearest is in space group P6_3/mmc, and is estimated to lie about 65 meV per atom higher.", "The relaxed crystal is itself among the listed phases, one from the Materials Project, and the Materials Project or the COD lists a sample in its space group.", "No moments survive from a start with parallel spins.", "The band gap is indirect, from the zone-boundary point k = (0, 1, 0) to a point near k = (0, 0.15, 0). The least direct gap lies at a point near k = (0, 0.15, 0). Here k is in the reciprocal axes of the conventional cell."]}, "run_times": {"relaxation_and_ground_state": ["Our DFT code, r²SCAN+rVV10 single point, 3 runs (6 atoms): from 6 s (36 k-points) to 14 s (216 k-points) on 4 vCPUs (AMD EPYC), summing to 28 s.", "Our DFT code, r²SCAN+rVV10 relaxation, 2 runs (6 atoms, 60 k-points): 6 s (2 steps) and 11 s (6 steps) on 4 vCPUs (AMD EPYC).", "Our DFT code, r²SCAN+rVV10 single point with band energies, 3 runs (6 atoms, 60 k-points): from 7 s (bands at 16 k-points) to 12 s (bands at 76 k-points) on 4 vCPUs (AMD EPYC), summing to 27 s.", "Our DFT code, r²SCAN+rVV10+SOC single point with band energies (6 atoms, 36 k-points, bands at 11 k-points): 13 s on 4 vCPUs (AMD EPYC).", "Our DFT code, r²SCAN+rVV10+SOC single point with band energies (6 atoms, 36 k-points, with a search for the band edges over many further k-points): 7 s on 16 vCPUs (AMD EPYC).", "Together these used 7.5 vCPU-minutes."]}}